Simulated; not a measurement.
{"formula": "As2SeS2", "space_group": "P2_1/c", "property": "point defect", "of": {"defect": "N on Se's site"}, "method": {"name": "r²SCAN+rVV10 supercell at one k-point, searched from several starting structures in PBEsol, corrected for its size, and set against HSE06's band edges", "program": "VASP 6.6.1, with our DFT code for the band edges and the permittivity, and pydefect 0.10.1 for the correction", "known_error": "Twenty-four acceptors' levels were 0.26 eV from measured ones on average, and mostly too deep; formation energies were 0.5 eV off for Schottky and Frenkel pairs, nearly all in halides, and a like calculation of neutral oxygen vacancies was 0.8 eV off."}, "notes": ["Charges from +1 to −1 were calculated, in a supercell of 60 atoms whose images lie 9.5 Å apart. There, at one mean-value k-point, away from Γ, VASP relaxed nine defect structures with PBEsol, and then, with r²SCAN+rVV10, the best at each charge that the defect held. A relaxation stops, often at its first step in the second functional, once it is predicted to gain under 4 meV more in the first or 8 meV in the second, and that gain is counted. One that runs out of steps may have up to 50 meV left. The size correction (after Kumagai and Oba) uses a static permittivity of 7.8 to 15.4 by axis.", "N₂ is taken as no richer than at 1000 K and 1 bar, and all else is at 0 K.", "The remaining notes are on the crystal's structure and ground state.", "The gap in r²SCAN+rVV10 is typically 20 to 30% too narrow, by our tests."], "caution": "Some of these results are doubtful; see the notes after them.", "values": {"host_band_gap_eV": 1.79, "stable_charges": [1, 0, -1], "transition_levels": [{"charges": "+1/0", "above_valence_band_eV": 0.22, "below_conduction_band_eV": 1.57}, {"charges": "0/-1", "above_valence_band_eV": 0.63, "below_conduction_band_eV": 1.17}], "formation_energy_with_fermi_level_at_valence_band_top_eV": {"+1": 3.0, "0": 3.21, "-1": 3.84}, "formation_energy_with_fermi_level_in_mid_gap_eV": 2.95, "growth_for_these_energies": {"favours_the_defect": "most", "chemical_potentials_from_elements_at_0_K_eV": {"N": -1.03, "Se": -0.16}, "in_equilibrium_with": ["the phases into which the crystal would decompose, in its place", "N₂ gas at 1000 K and 1 bar", "solid As₂S₃ from the Materials Project", "solid As₂Se₂S from our own calculations", "solid As₄S₄ from the Materials Project"]}, "unpaired_electrons": {"+1": 0, "0": 1, "-1": 0}}, "structure": {"cell": {"a": 4.483, "b": 9.458, "c": 11.921, "beta": 107.48}, "sites": [["As", "4e", 0.053, 0.1288, 0.2785], ["As", "4e", 0.2881, 0.673, 0.9833], ["Se", "4e", 0.1802, 0.0825, 0.6633], ["S", "4e", 0.0602, 0.7044, 0.5987], ["S", "4e", 0.3688, 0.6313, 0.3831]], "relaxed_in": "r²SCAN+rVV10", "starting_structure": "a calculated one from the Alexandria database"}, "ground_state": {"method": "r²SCAN+rVV10", "program": "our DFT code", "energy_above_hull_meV_per_atom": 20, "magnetic_order": "none"}, "notes_on_the_results": {"notes": ["Aligned by the mean electrostatic potential, HSE06's valence-band top lies 0.31 eV below r²SCAN+rVV10's, and its conduction-band bottom 0.25 eV above r²SCAN+rVV10's, whose gap is 1.23 eV with the supercell's settings. Unless it is said below, a deep level stays put while those edges move, so its depth changes by that edge's shift.", "At a charge of −1, it has 2 As at 1.81 Å, where Se had 2 As at 2.45 Å, and lies 0.8 Å off the site. At a charge of 0, with one unpaired electron and 31% of the atoms' spin on one N, it has 2 As at 1.81 Å, where Se had 2 As at 2.45 Å, and lies 0.8 Å off the site. At a charge of +1, it has 2 As at 1.74 to 1.85 Å, where Se had 2 As at 2.45 Å, and lies 1.0 Å off the site, and one S atom has moved 1.2 Å off its site, and two S have formed a bond of 2.06 Å.", "These energies put the crystal 12 meV per atom above its competing phases of other formulas, which is within the functional's error, so it is taken as level with them, which narrows the chemical potentials' range or fixes them.", "The following capture's numbers are only for information, and aren't settled, since its level may in truth be shallow. At a charge of 0 the defect can capture an electron from the conduction-band bottom, which frees 1.16 eV. The atoms then move, by 3.0 amu^½ Å in mass-weighted distance, and give 0.22 eV to phonons, so the emission peaks at 0.94 eV. Of that relaxation, 0.06 eV is the correction for the cell's size, mostly for the ions' polarisation beyond it. The motion and its forces are only those within the cell. By the forces that set off that motion, the phonons' mean energy is 37 meV, and so the Huang–Rhys factor is 6.0. That makes the band 0.21 eV wide at half its height in the cold, and 0.27 eV at 300 K. The two states' parabolas cross 1.0 eV up, which is the classical barrier to capture without light. Any error in HSE06's gap passes into these energies.", "The level (+1/0) lies inside r²SCAN's own valence band, and would leave the gap if it moved with that edge to HSE06's. The depth of the level (0/−1) is nearly all the valence-band top's move to HSE06's and the size correction, so it may in truth be shallow. Only the nearest neighbours are listed, so longer bonds may be left out.", "The remaining notes are on the crystal's structure and ground state.", "The crystal lies 20 meV per atom above another structure of this formula, one from our own calculations in space group P2_1/c too but with its atoms arranged differently."]}, "run_times": {"this_property": ["Our DFT code, r²SCAN single point, 2 runs (20 atoms): 12 s (20 k-points) and 32 s (84 k-points) on 4 vCPUs (Intel Xeon 6975P-C).", "Our DFT code, r²SCAN single point with band energies, 2 runs (20 atoms, 20 k-points): 24 s (bands at 19 k-points) and 32 s (bands at 63 k-points) on 4 vCPUs.", "Our DFT code, r²SCAN single point with band energies (20 atoms, 48 k-points, bands at 4 k-points): 7 s on 16 vCPUs (AMD EPYC).", "Our DFT code, HSE06 single point with band energies (20 atoms, 45 k-points, bands at 2 k-points): 4.6 min on 32 vCPUs (AMD EPYC).", "Our DFT code, r²SCAN DFPT Γ-point phonons, permittivity and Born charges with their ground state (20 atoms, 48 k-points, further k-points of its own for the field's response): 8 s on one H100 GPU.", "pydefect, finite-size charge corrections, 13 runs: 2 to 3 s each on 4 vCPUs, summing to 27 s.", "Its runs, timed or not, include those on the perfect crystal, and any on an element, but not those behind its hull of competing phases."]}}